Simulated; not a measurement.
{"formula": "Na2CaPuCl8", "space_group": "P2/m", "property": "magnetic ordering temperature, exchange couplings and magnons", "method": {"name": "r²SCAN+U (U = 1 eV on Pu) fit to collinear orders' energies, with a classical Monte Carlo", "program": "The DFT code and UppASD 6.0.2", "known_error": "Our tests had too few crystals with such spins to give its error."}, "notes": ["These values belong to the calculated collinear order, which may well not be the real one, and another order would have others.", "The couplings are from the energies of collinear orders, with the relaxed crystal held. 14 runs were made, in cells of up to 24 atoms. The k-meshes have 16 to 27 points. The order's distortion, which is averaged out of the structure, is left out of these runs too. It lowers the calculated order, so the model can understate that order's stability and its ordering temperature.", "The Curie–Weiss temperature is much rougher than an ordering temperature, and can have the wrong sign where couplings compete.", "With the same couplings, quantum spins S would have mean-field and Curie–Weiss temperatures (S + 1)/S times as large as these classical ones.", "With a U the couplings and magnons may still be too strong. Classical spins order too low, which can hide that in the temperature.", "The remaining notes are on the crystal's structure and ground state.", "r²SCAN+U can choose the wrong magnetic order, or give one to a crystal that really has none."], "caution": "Some of these results are doubtful; see the notes after them.", "structure": {"cell": {"a": 6.252, "b": 8.347, "c": 6.52, "beta": 92.55}, "sites": [["Na", "2i", 0, 0.236, 0], ["Ca", "1g", 0.5, 0, 0.5], ["Pu", "1h", 0.5, 0.5, 0.5], ["Cl", "2m", 0.2294, 0, 0.1809], ["Cl", "2n", 0.2368, 0.5, 0.1807], ["Cl", "4o", 0.2815, 0.266, 0.6594]], "relaxed_in": "r²SCAN+U (U = 1 eV on Pu)", "starting_structure": "a calculated one from the Alexandria database"}, "values": {"curie_temperature_K": null}, "ground_state": {"method": "r²SCAN+U", "program": "dft", "energy_above_hull_meV_per_atom": 34, "magnetic_order": "ferromagnetic", "kind_of_order_is_decided_in_this_method": false}, "notes_on_the_results": {"notes": ["Because of the f moments of Pu, none of the figures below is given as a value.", "They are fitted to E = −Σ J e·e over pairs of unit vectors, so a positive J favours parallel spins. There are 4 couplings, out to 8.8 Å, which take in those of longer bonds. The fit misses the energies by 0.00 meV per spin, where those energies span 0.20 meV per spin. The spins are Pu 4.0 μB, by the orders' net moments. Spin–orbit coupling is left out, and the functional describes the f moments of Pu badly, so what follows may be far from the truth.", "The chief couplings in meV, each with the first atom's number of such neighbours: Pu–Pu +0.02 (2 at 6.25 Å), +0.03 (2 at 6.52 Å), +0.01 (2 at 8.35 Å), +0.06 (2 at 8.83 Å).", "All of one atom's couplings add up to: Pu +0.24 meV.", "In the model this order is stable against every small turn, so no spiral, canting or other order lies lower.", "In a classical Monte Carlo (UppASD) it orders at 0.62 K, against 0.92 K in mean field. The order's stiffness depends on distant couplings, which stand in for all longer ones, so the Monte Carlo's figure is rough. The Curie–Weiss temperature is +0.92 K for these classical spins.", "Magnons, by UppASD's linear spin-wave theory without anisotropy: their band is 0.20 meV wide, and the stiffness D of ħω = Dq² is 0.81 meV Å², the geometric mean of three principal values that run from 0.36 to 2.7. That is an exchange stiffness A of 0.00 pJ/m. But the long waves depend too much on distant couplings for that to be given as a value.", "The remaining notes are on the crystal's structure and ground state.", "The ground state's moments on plutonium are the spins alone, without the orbital moments that spin–orbit coupling brings. The real moments on plutonium, and their order, may be quite different, or they may vanish.", "The magnetic order is undecided, since the lowest states are too close to rank with confidence.", "An order of the f orbitals strains the crystal by up to 0.8% and shifts atoms by up to 0.04 Å, which is averaged out in the structure that is given."]}, "run_times": {"this_property": ["r²SCAN+U single point, 14 runs (24 atoms, spin-polarised): from 39 s (16 k-points) to 2.3 min (18 k-points) on 16 vCPUs, summing to 17 min.", "UppASD, classical Heisenberg Monte Carlo temperature scan with the model's ground state and spin waves (1 spin and 4 couplings per cell, supercells of some thousands of spins): 19 s on 16 vCPUs (AMD EPYC).", "Together these used 4.6 vCPU-hours."]}}